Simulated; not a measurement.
{"property": "adsorption energy", "adsorbate": "SbI3", "adsorbate_name": "antimony triiodide", "adsorbate_formula": "I3Sb", "surface": "bare Cu(111)", "series": ["Adsorption of compounds of Sb on bare Cu(111), changing the ligands", "Adsorption of the compounds MI3 on bare Cu(111), changing the central atom M", "Adsorption of SbI3 on the metals, nitrides and oxides that meet in selective deposition, changing the surface"], "definition": "The energy of the slab with one adsorbate, less those of the relaxed clean slab and the free adsorbate, so that a negative one means binding. It has no zero-point, thermal or spin–orbit term.", "method": "Plane-wave PAW DFT, with a dipole correction and Gaussian smearing of 0.2 eV, extrapolated to none. r²SCAN+rVV10 relaxed the slabs at a cutoff of 570 eV with a shifted 2×2 mesh, and their energies are single points with a shifted 4×4 mesh. rev-vdW-DF2 and vdW-DF2 each relaxed the lowest structure and its references again, with no search of its own (so a looser form may be lower in it) and with the slab scaled to its own lattice, at 510 eV (570 for vdW-DF2). The free adsorbate is in a box, at Γ with 0.01 eV of smearing. The DFT code's cutoffs are the middle of a smooth edge, and its single points have its search for lower electronic states. The slab's runs have no spin.", "slab": "The slab was cut from the bulk crystal, with 4 atomic layers. The lowest 2 are held at the bulk's places. Its cell has 64 Cu, and one adsorbate on one side, which is 1.14 per nm².", "search": "The learned potential PET-MAD with D3 and another learned potential proposed poses from 208 starts and 48 further moves. DFT took a few steps in 15 trials, and went on to relax 5. The search was for the whole molecule, and didn't look for its reactions, whose products may lie much lower. Starts were put in contact, so a barrier may lie between the gas and a structure here.", "known_errors": "Against 21 measured energies of atoms, CH₃, CO and NO on late transition metals, most at a higher coverage than ours, r²SCAN+rVV10 failed our check. It missed them by 0.55 eV on average (23% of their mean), always binding too strongly, and changes between like cases by 0.14 eV (38%). The other methods' errors in the energies were 20% in rev-vdW-DF2, 8% in vdW-DF2 and 8% in RPBE. For CO and NO alone r²SCAN+rVV10's error was 51%, and it put CO on another site on 4 of 5 metals where it is measured on top. None of those adsorbates had Sb. Against the RPA on its own structures, on Cu, Ru, Mo and TiN, r²SCAN+rVV10 bound molecules more strongly by 0.42 eV on average (44%, in 38 cases), and atoms and radicals by 0.45 eV (12%, in 17). rev-vdW-DF2 did so by 21% and 13%. In 70 random cases, two searches that were at least as thorough as this one differed by over 0.05 eV in five (by up to 1.2 eV, or about 50%), and in a sixth only one of them found a minimum with the molecule whole. So a lower structure is missed in a few per cent or more. In 25 cases, 1.3 to 2 times the area moved the energy by 0.02 eV on average (1%), and 0.19 at most. On ten metallic faces two more held layers moved CO's and O's energies by 0.06 eV on average (2%), and by 0.13 at most.", "outcome": "No start stayed whole when DFT relaxed it, even one that began with no bond to the surface, so there is no value for the whole adsorbate. The rest is for the lowest product of those starts or of the same at other sites, which needn't be the lowest that there is.", "energy_of_that_product_eV": {"r²SCAN+rVV10": -5.31, "rev-vdW-DF2": -4.36, "vdW-DF2": -2.79}, "agreement": "The 3 functionals agree on the sign. They span 2.52 eV, or 47% of r²SCAN+rVV10's value.", "in_r²SCAN+rVV10": {"geometry": {"about": "A bond here is a distance within 0.4 Å of the sum of two covalent radii, or 0.3 Å with H.", "binding": "It is split into Sb (bonded to the surface's Cu) and 3 × I (bonded to the surface's Cu). Within the adsorbate 3 I–Sb bonds opened.", "bonds_to_the_surface": {"adsorbate Sb (which had bonds to 3 I) to surface Cu": {"ang": [2.5, 2.5, 2.51], "bond_index_ICOBI": [0.44, 0.44, 0.44]}, "adsorbate I (which had bonds to 1 Sb) to surface Cu": {"ang": [2.66, 2.66, 2.66, 2.66, 2.66, 2.66, 2.66, 2.67, 2.67], "bond_index_ICOBI": [0.19, 0.19, 0.19, 0.19, 0.19, 0.19, 0.19, 0.19, 0.19]}}, "height_of_its_lowest_Sb_over_the_outermost_Cu_ang": 1.97, "largest_move_in_the_slab_but_for_H_ang": {"Cu": 0.06}, "shortest_distance_to_its_periodic_images_ang": 4.99}, "rVV10's_term_within_the_whole_eV": -0.97, "bader_charges_e": {"net_on_the_adsorbate's_atoms": -0.83, "at_its_closest_bonds_before_and_after": {"adsorbate Sb (which had bonds to 3 I)": [0.97, 0.08], "adsorbate I (which had bonds to 1 Sb)": [-0.32, -0.3], "surface Cu": [-0.03, -0.08]}}, "dipole_of_the_free_adsorbate_debye": 1.43, "work_function_clean_and_covered_eV": [4.93, 4.74], "d_band_centre_of_the_clean_site_from_the_fermi_level_eV": {"Cu": -2.6}, "structure": {"about": "In Å, from the slab's nearest atom, with z along the outward normal.", "cell_ang": [[10.07, 0.0, 0.0], [-5.035, 8.721, 0.0], [0.0, 0.0, 27.0]], "adsorbate": ["Sb 1.30 -0.75 2.00", "I -3.74 -0.77 2.28", "I -6.27 3.62 2.27", "I -1.20 3.63 2.28"], "nearest_atoms_of_the_slab": ["Cu 0.00 0.00 0.00", "Cu 1.30 -2.25 0.00", "Cu 2.60 0.00 0.00", "Cu -3.73 -2.22 0.04", "Cu 0.06 4.34 0.04", "Cu -6.25 2.15 0.05", "Cu -4.98 4.34 0.05", "Cu -7.52 4.34 0.03", "Cu -2.48 4.34 0.05", "Cu -5.00 -0.02 0.05", "Cu -1.22 2.15 0.06", "Cu -2.47 -0.02 0.06", "Cu -1.18 -2.19 0.03", "Cu 1.31 2.12 0.03", "Cu 3.79 -2.19 0.03", "Cu -3.73 2.15 -0.04"]}}, "as_the_other_functionals_relaxed_it": {"rev-vdW-DF2": {"lattice_longer_by_percent": 1.3, "bond_from_its_Sb_to_Cu_ang": 2.52}, "vdW-DF2": {"lattice_longer_by_percent": 5.4, "bond_from_its_Sb_to_Cu_ang": 2.6}}, "orbital_levels_from_the_vacuum_eV": {"about": "An empty level within 1.2 eV of the vacuum is left out.", "r²SCAN+rVV10": {"free_adsorbate": {"highest_filled": -6.77, "lowest_empty": -3.3}}}, "runs_below": "They are those on the slab with its adsorbate, and any that ran out of memory. The references' had like inputs, and are left out with their warnings. The first steps were stopped after six on purpose, which the DFT code can call a failure.", "run_times": ["relaxations with a learned potential, and not DFT (68 atoms): 25 s on one shared H100.", "search for poses with the learned potential PET-MAD-S 1.6.0 and D3 (68 atoms): 932 s on 16 vCPUs (AMD EPYC).", "r²SCAN+rVV10 first steps from several poses in the DFT code, 5 runs (68 atoms): 152 to 858 s each on 8 vCPUs (AMD EPYC, Intel Xeon).", "r²SCAN+rVV10 relaxation, 3 runs (68 atoms): 229 to 787 s each on 8 vCPUs (AMD EPYC).", "r²SCAN+rVV10 single point, 2 runs (68 atoms): 292 to 382 s each on 16 vCPUs (AMD EPYC).", "rev-vdW-DF2 relaxation (68 atoms): 94 s on 8 vCPUs (AMD EPYC).", "rev-vdW-DF2 single point (68 atoms): 76 s on 16 vCPUs (AMD EPYC).", "vdW-DF2 relaxation (68 atoms): 140 s on 8 vCPUs (AMD EPYC).", "vdW-DF2 single point (68 atoms): 83 s on 16 vCPUs (AMD EPYC)."]}